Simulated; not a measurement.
{"formula": "MnFeAl2", "space_group": "Cmmm", "property": "optical response and colour of a metal", "method": {"name": "r²SCAN", "program": "dft", "known_error": "In our tests on 21 metals, its reflectance near 633 nm missed the measured one by 4 percentage points in the median, but by 19 to 28 in copper, TiN and AuAl₂, and in an earlier test by 38 in VN."}, "notes": ["The spectrum is that of independent particles, without local fields or spin–orbit coupling. The free electrons' damping isn't calculated, but taken as 0.1 eV. The transitions between bands are smeared by 0.1 eV, and their lifetimes, which would smooth peaks and dips, are left out.", "A reflectance is a flat surface's at normal incidence, and the colour is that of its mirror reflection in daylight. They and ε are means over polarisations. The film is free-standing and has that mean ε, and the sunlight is AM1.5G. The sphere is far smaller than the wavelength, and a value for a range is a mean over photon energy.", "These are the figures of the magnetic order that is given, and can change much with that order. The plasma energy and colour can be far off if the moments are false.", "The lowest plasmon is taken as the first energy at which ε₁ rises through zero with an ε₂ under 2, or under 5 if that zero is sharp. The strongest peak of energy loss can lie far higher. Over 8 eV ε₁ often grazes zero, so the plasmon can be many eV wide, and another zero could have counted. Its energy hasn't been tested against measurement.", "The remaining notes are on the crystal's structure and ground state.", "r²SCAN puts the magnetic metals Cr, Fe and Co too low in energy beside many of their compounds, so one that has been made can seem unstable, most of all where that element is among its competing phases.", "r²SCAN can give a metal moments that are too large, or that the real one lacks, and can choose the wrong order."], "structure": {"cell": {"a": 5.383, "b": 7.343, "c": 2.707}, "sites": [["Mn", "2a", 0, 0, 0], ["Fe", "2b", 0.5, 0, 0], ["Al", "4f", 0.25, 0.25, 0.5]], "relaxed_in": "r²SCAN", "starting_structure": "a calculated one from the Alexandria database"}, "values": {"unscreened_plasma_energy_of_free_electrons_eV": 3.12, "least_unscreened_plasma_energy_over_polarisations_eV": 2.86, "polarisation_of_plasmon_and_onset": "along b", "lowest_plasmon_eV": 17.55, "interband_onset_eV": null, "reflectance_percent": {"450 nm": 51, "550 nm": 53, "633 nm": 52, "650 nm": 52}, "permittivity_at_633_nm": {"ε1": 5.0, "ε2": 21}, "interband_ε2": {"0.5 eV": 66, "0.75 eV": 37, "1 eV": 30, "1.25 eV": 26, "1.5 eV": 26, "2 eV": 21, "3 eV": 15, "5 eV": 12}, "colour_CIELAB": {"L*": 78, "a*": -2, "b*": 2, "C*": 3}, "sunlight_absorbed_by_an_opaque_piece_percent": 45, "daylight_through_a_10_nm_film_percent": 21, "width_of_hyperbolic_range_eV": 0.0, "absorption_of_a_small_sphere_in_water_um2_per_um3": {"400 to 700 nm": 13, "700 to 1350 nm": 4.8}, "mean_interband_ε2_from_800_to_2500_nm": 34}, "ground_state": {"method": "r²SCAN", "program": "dft", "energy_above_hull_meV_per_atom": 4, "magnetic_order": "antiferromagnetic"}, "notes_on_the_results": {"notes": ["The free electrons' plasma energy is 3.12 eV (2.9 along a, 3.3 along b and 3.2 along c). The plasmon is given for light polarised along b, where the crystal conducts best. That polarisation's ε₁ first rises through zero at 0.28 eV, but with an ε₂ of 148 that is too damped to count as a plasmon. The lowest zero that is sharp, or has little loss, is the plasmon at 17.55 eV.", "Up to 8 eV, the mean ε₂ of the transitions between bands has a local peak of 12 at 5.0 eV. For light polarised along b, the ε₂ of the transitions between bands is already over 1 at 0.3 eV, the lowest energy that is looked at, so no onset is given. A clear window, in which it stays under 1 just above the plasmon, is looked for only where the plasmon lies under 5 eV.", "At 633 nm, depending on the polarisation, it reflects 53% along a, 53% along b and 50% along c, a contrast of 3 points.", "The absorption of a small sphere of it in water has no strong, clear peak between 0.5 and 5 eV, but rises to 41 μm² per μm³ by 5 eV. The sphere's plasmon needs ε₁ near −3.5 and a small ε₂.", "From 3.57 eV to 4.89 eV, ε₁ is negative for one polarisation and positive for another, and that is the widest of several such stretches. But to count as hyperbolic it has to be larger in size than ε₂ in both, and no such range is 0.05 eV wide. Within that stretch it comes nearest at 4.64 eV, where ε is 3.0 + 9.2i along a, −1.8 + 9.7i along b and 2.5 + 11i along c."]}, "run_times": {"this_property": ["r²SCAN single point with independent-particle optics (8 atoms, 840 k-points, 420-point k-mesh for the optics, 92 bands, k·p interpolation between the k-points, spin-polarised): 57 s on 16 vCPUs (AMD EPYC)."]}}